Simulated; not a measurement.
{"formula": "MgPd2Au2", "space_group": "C2/m", "property": "plasma frequency and Fermi velocity", "method": {"name": "r²SCAN", "program": "The DFT code and BoltzTraP2 26.3.1", "known_error": "In our tests on 28 metals, its plasma frequencies missed the measured ones by 13% in the median and were mostly too high, most of all in the magnets Fe and FeSn, at 1.7 and 2.6 times the measured."}, "notes": ["BoltzTraP2 interpolated the bands from 2684 irreducible k-points. The sums over the Fermi surface are at 300 K, without spin–orbit coupling. The plasma frequency is Drude's, unscreened. All electrons are taken to have one mean free path λ, which isn't calculated. Correlations that make electrons heavier are left out."], "values": {"plasma_frequency_eV": 5.37, "rms_fermi_velocity_1e5_m_per_s": 7.62, "resistivity_times_mean_free_path_1e-16_ohm_m2": 13.4, "lowest_plasma_frequency_eV": 4.64, "highest_plasma_frequency_eV": 6.09, "resistivity_times_mean_free_path_along_best_axis_1e-16_ohm_m2": 10.8, "resistivity_times_mean_free_path_along_worst_axis_1e-16_ohm_m2": 17.2}, "structure": {"cell": {"a": 8.96, "b": 4.017, "c": 9.013, "beta": 90}, "sites": [["Mg", "4i", 0.2463, 0, 0.2458], ["Pd", "4i", 0.3512, 0, 0.9491], ["Pd", "4i", 0.4509, 0, 0.6512], ["Au", "4i", 0.053, 0, 0.8513], ["Au", "4i", 0.15, 0, 0.5498]], "relaxed_in": "r²SCAN", "starting_structure": "a calculated one from the Alexandria database"}, "ground_state": {"method": "r²SCAN", "program": "dft", "energy_above_hull_meV_per_atom": 41, "magnetic_order": "none"}, "notes_on_the_results": {"notes": ["The plasma frequency is 6.09 eV at 3° from the normal to the bc plane, 5.30 along b and 4.64 at 3° from c, with a root mean square of 5.37. On their own k-mesh, these sums have 0.31 states per eV and atom at the Fermi level.", "The resistivity times λ is 10.8 × 10⁻¹⁶ Ω m² at 2° from the normal to the bc plane, 13.7 along b and 17.2 at 2° from c, with a harmonic mean of 13.4."]}, "run_times": {"this_property": ["r²SCAN single point with band energies, 9 runs (10 atoms, 300 k-points): from 12 s (bands at 124 k-points) to 29 s (bands at 895 k-points) on 16 vCPUs (AMD EPYC), summing to 2.9 min.", "BoltzTraP2, band interpolation and Boltzmann transport, 4 runs (10 atoms, 5 bands): from 7 s (124 irreducible k-points) to 44 s (2,684 irreducible k-points) on 4 vCPUs (AMD EPYC), summing to 72 s.", "Together these used 51 vCPU-minutes."]}}